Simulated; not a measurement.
{"property": "binding energies and charge levels of a defect pair", "host": "α-Al₂O₃", "formula": "Al2O3", "space_group": "R-3c", "defect": "Ca on a site of Al next to La on a site of Al", "symbol": "Ca_Al–La_Al", "method": "The defects' values and the gaps are calculated by DFT, and not measured. The main ones are the hybrid HSE06's, with PBE0's and r²SCAN's beside them where those were obtained. The program is the DFT code, a plane-wave PAW code, at 420 eV, with one mean-value k-point in each supercell. In every functional the cell is held at r²SCAN's lattice, and the host's sites and the distances between them are r²SCAN's. At each charge r²SCAN relaxed many starts in the small cell (sites, bonds made or broken, spins and random moves), and the best of those in the main cell. HSE06 then relaxed the best few at the charges that might be stable, with further starts where a carrier might settle on one atom. PBE0, whose gap is wider, relaxed HSE06's lowest states again. Charged cells have Kumagai and Oba's correction (Phys. Rev. B 89, 195205), by our own code, with the static permittivity. Band edges are the perfect crystal's in the same functional, a hybrid's from a coarse mesh plus r²SCAN's change to a fine one, and they aren't shifted to the measured gap. As a check of the size, r²SCAN's lowest structures were relaxed again in the large cell. There is no spin–orbit coupling, dispersion term or vibrational energy. Each run's spin is collinear and fixed. Open shells with no net spin were tried only on dangling bonds in a covalent crystal, or where some moments had turned over by themselves. Holes on separate anions were mostly tried only with parallel spins, so their net spin is undecided.", "known_error": "Against 60 measured levels of pairs, most of them in Si and none a deep one in an oxide, this method's HSE06 missed by 0.09 eV on average and by at most 0.42, so close levels or spins may be in the wrong order, and 14 of the 60 came out metastable or at or beyond a band's edge. Against 18 measured binding energies HSE06 missed by 0.21 eV on average and by at most 0.74, nearly always binding too strongly. Other functionals' values weren't checked against measurements. Levels in wide-gap oxides and nitrides are probably less sure, since they move with the share of exact exchange. The large cell moved about 95% of r²SCAN's levels and bindings by 0.09 eV or less, though it tends to move a layered host's further. Searching 61 defects again, with three times the random moves, found a lower state in HSE06 for 5 of them, by 0.2 to 0.5 eV, and at 7 of 183 stable charges.", "definitions": "The two parts are nearest neighbours of their kinds of site, and an interstitial lies beside its partner or on an atom beside it. A binding energy is the separate parts' energy less the pair's, so it's positive where they attract. At a fixed charge the parts share it in the cheapest way that their counted states allow, which may leave a hole (h⁺) or an electron (e⁻) to the crystal. At a given Fermi level each has its own stable charge, and electrons come and go at that level. A neutral defect is the lowest of its neutral state and its charged ones with their carriers given to the crystal, at the band's edge or self-trapped. Each charge has the lowest sites, shape and spin that were found for it, so a level may join states on unlike sites. Levels are thermodynamic. Stable charges, structures and unlabelled values are HSE06's. A level at or just beyond an edge is of a localised state, and may lie inside the real gap, above all where HSE06's is too narrow. Another functional's values are for the same charges, from its own valence band, and may lie outside its own gap. They're left out where no such state was obtained in it, or its lowest isn't counted. A state isn't counted if a carrier has over 30% of its weight spread on the far half of the atoms, so shallow, hydrogen-like levels are missing, and such a donor or acceptor shows as charged across the gap. Nor is one in which the host breaks down at an extreme charge, by joining its anions with more holes than the parts bring or by further atoms leaving their sites, though most that have a milder charge's shape do count, as do most pairs with v_O at +2. Such states weren't searched in full. A state's energy is its cell's less the perfect cell's, with its electrons exchanged at the valence band's top and no reservoir for its atoms. Its nearest atoms are in Å from its middle. An atom's moment is the spin in its share of the cell, which can be a neighbour's dangling bond's. A small v is a vacancy.", "notes_with_values_in_HSE06_unless_they_name_another_method": ["Some of these results are doubtful; see the notes after them."], "band_gap_eV": {"HSE06": 8.11, "PBE0": 8.86, "r2SCAN": 7.14}, "binding_energies": {"at_fixed_charge": [{"reaction": "Ca_Al(+1) + La_Al(+1) → Ca_Al–La_Al(+2)", "binding_eV": {"HSE06": 0.42, "PBE0": 0.42, "r2SCAN": 0.38, "r2SCAN_in_the_large_cell": 0.49}}, {"reaction": "Ca_Al(0) + La_Al(+1) → Ca_Al–La_Al(+1)", "doubt": "Undecided, since in HSE06 it would move by +0.6 eV with the rearranged states that aren't counted.", "binding_eV": {"HSE06": 0.67, "PBE0": 0.67, "r2SCAN": 0.63, "r2SCAN_in_the_large_cell": 0.72}}, {"reaction": "Ca_Al(0) + La_Al(0) → Ca_Al–La_Al(0)", "binding_eV": {"HSE06": 0.73, "PBE0": 0.73, "r2SCAN": 0.78, "r2SCAN_in_the_large_cell": 0.83}}, {"reaction": "Ca_Al(-1) + La_Al(0) → Ca_Al–La_Al(-1)", "binding_eV": {"HSE06": 0.19, "PBE0": 0.19, "r2SCAN": 0.22, "r2SCAN_in_the_large_cell": 0.25}}], "by_fermi_level_in_HSE06": [{"fermi_level": "the valence band's top", "reaction": "Ca_Al(+2) + La_Al(+2) + 2 e⁻ → Ca_Al–La_Al(+2)", "doubt": "Undecided, since in HSE06 it would move by +1.9 eV with the rearranged states that aren't counted.", "binding_eV": {"HSE06": -0.18}}, {"fermi_level": "mid-gap", "reaction": "Ca_Al(-1) + La_Al(0) → Ca_Al–La_Al(-1)", "binding_eV": {"HSE06": 0.19}}, {"fermi_level": "the conduction band's bottom", "reaction": "Ca_Al(-1) + La_Al(0) → Ca_Al–La_Al(-1)", "binding_eV": {"HSE06": 0.19}}], "between_neutral_defects_in_HSE06": {"binding_eV": {"HSE06": 0.73}, "with_their_carriers_in_the_crystal": []}, "further_apart_in_r2SCAN": {"charge": -1, "about": "Some pairings beyond nearest neighbours, on the nearest pair's kinds of site, each relaxed once at its spin, with no search. A negative energy means that it's bound more strongly.", "pairings": [{"sites_apart_Å": 3.85, "energy_above_the_nearest_pair_eV": {"r2SCAN": 0.33}}]}}, "stable_charges_in_HSE06": [2, 1, 0, -1], "charge_transition_levels": [{"transition": "(+2/+1)", "above_valence_band_eV": {"HSE06": 0.39, "PBE0": 0.77, "r2SCAN": -0.17, "r2SCAN_in_the_large_cell": -0.15}, "below_conduction_band_in_HSE06_eV": 7.72}, {"transition": "(+1/0)", "above_valence_band_eV": {"HSE06": 0.72, "PBE0": 1.1, "r2SCAN": 0.15, "r2SCAN_in_the_large_cell": 0.18}, "below_conduction_band_in_HSE06_eV": 7.38}, {"transition": "(0/-1)", "above_valence_band_eV": {"HSE06": 1.53, "PBE0": 1.91, "r2SCAN": 0.99, "r2SCAN_in_the_large_cell": 1.01}, "below_conduction_band_in_HSE06_eV": 6.58}], "parts_alone": {"Ca_Al": {"stable_charges_in_HSE06": [2, 1, 0, -1], "charge_transition_levels": [{"transition": "(+2/+1)", "above_valence_band_eV": {"HSE06": 0.24, "PBE0": 0.63, "r2SCAN": -0.27, "r2SCAN_in_the_large_cell": -0.23}, "below_conduction_band_in_HSE06_eV": 7.86}, {"transition": "(+1/0)", "above_valence_band_eV": {"HSE06": 0.64, "PBE0": 1.02, "r2SCAN": 0.08, "r2SCAN_in_the_large_cell": 0.08}, "below_conduction_band_in_HSE06_eV": 7.47}, {"transition": "(0/-1)", "above_valence_band_eV": {"HSE06": 0.99, "PBE0": 1.37, "r2SCAN": 0.43, "r2SCAN_in_the_large_cell": 0.43}, "below_conduction_band_in_HSE06_eV": 7.12}]}, "La_Al": {"stable_charges_in_HSE06": [2, 1, 0], "charge_transition_levels": [{"transition": "(+2/+1)", "above_valence_band_eV": {"HSE06": 0.36, "PBE0": 0.74, "r2SCAN": -0.15, "r2SCAN_in_the_large_cell": -0.14}, "below_conduction_band_in_HSE06_eV": 7.74}, {"transition": "(+1/0)", "above_valence_band_eV": {"HSE06": 0.78, "PBE0": 1.16, "r2SCAN": 0.3, "r2SCAN_in_the_large_cell": 0.28}, "below_conduction_band_in_HSE06_eV": 7.33}]}}, "states": [{"method": "HSE06", "charge": 3, "stable_for_fermi_levels_eV": null, "net_spin_μB": 2, "structure": "One Ca lies 0.50 Å from a 6-fold site of Al, with 7 O at 2.09 to 2.82 Å. One La lies 0.54 Å from a 6-fold site of Al, with 10 O at 2.18 to 3.02 Å. Those two atoms are 3.50 Å apart. Its largest moments, in μB, are -0.57 on O, 0.52 on O, 0.52 on O, 0.48 on O, 0.42 on O and 0.39 on O. With opposed moments it may be a broken-symmetry stand-in, in which case the true spin state and the gaps to other spins may differ.", "energy_eV": {"HSE06": -6989.435}, "of_which_Kumagai_Oba_correction_eV": 2.142}, {"method": "HSE06", "charge": 2, "stable_for_fermi_levels_eV": [0.0, 0.39], "net_spin_μB": 1, "structure": "One La lies 0.56 Å from a 6-fold site of Al, with 10 O at 2.15 to 2.97 Å. One Ca lies 0.50 Å from a 6-fold site of Al, with 7 O at 2.09 to 2.81 Å. Those two atoms are 3.46 Å apart. Its largest moments, in μB, are -0.55 on O, 0.53 on O, 0.47 on O, 0.42 on O, 0.38 on O and -0.33 on O. With opposed moments it may be a broken-symmetry stand-in, in which case the true spin state and the gaps to other spins may differ.", "energy_eV": {"HSE06": -6989.441}, "of_which_Kumagai_Oba_correction_eV": 1.137, "nearest_atoms": ["La -1.19 0.68 -1.05", "Ca 1.19 -0.68 1.05", "O -0.01 -2.33 1.49", "O 0.12 1.10 1.29", "O 3.24 -0.89 1.47", "O -3.32 0.60 -0.74", "O -0.09 -1.18 -0.76", "O -0.39 2.74 -0.71", "O 1.76 0.67 -0.83", "O 0.23 0.64 -3.00", "O 1.88 -2.02 -0.89", "O -2.08 -0.61 -2.96", "O -2.02 2.03 -2.97", "O 5.01 -2.06 1.29", "O -0.54 4.83 -0.90"], "next_state_found": {"method": "HSE06", "higher_by_eV": {"HSE06": 0.01}, "net_spin_μB": 3, "structure": "One Ca lies 0.50 Å from a 6-fold site of Al, with 7 O at 2.09 to 2.81 Å. One La lies 0.56 Å from a 6-fold site of Al, with 10 O at 2.15 to 2.97 Å. Those two atoms are 3.46 Å apart. Its largest moments, in μB, are 0.57 on O, 0.53 on O, 0.47 on O, 0.43 on O, 0.38 on O and 0.33 on O."}}, {"method": "HSE06", "charge": 1, "stable_for_fermi_levels_eV": [0.39, 0.72], "net_spin_μB": 2, "structure": "One Ca lies 0.48 Å from a 6-fold site of Al, with 7 O at 2.03 to 2.89 Å. One La lies 0.56 Å from a 6-fold site of Al, with 10 O at 2.15 to 2.98 Å. Those two atoms are 3.40 Å apart. Its largest moments, in μB, are 0.56 on O, 0.52 on O, 0.39 on O and 0.33 on O.", "energy_eV": {"HSE06": -6989.051}, "of_which_Kumagai_Oba_correction_eV": 0.437, "nearest_atoms": ["Ca 1.15 -0.68 1.05", "La -1.15 0.68 -1.05", "O 3.14 -0.81 1.45", "O 0.02 -2.37 1.49", "O 0.16 1.13 1.31", "O -3.27 0.60 -0.73", "O -0.05 -1.20 -0.78", "O -0.35 2.75 -0.70", "O 1.79 0.68 -0.83", "O 0.28 0.63 -3.00", "O -2.03 -0.62 -2.96", "O -1.97 2.03 -2.97", "O 1.93 -2.03 -0.89", "O -0.50 4.84 -0.90"], "next_state_found": {"method": "HSE06", "higher_by_eV": {"HSE06": 0.09}, "net_spin_μB": 0, "structure": "One La lies 0.58 Å from a 6-fold site of Al, with 10 O at 2.14 to 3.01 Å. One Ca lies 0.49 Å from a 6-fold site of Al, with 7 O at 2.08 to 2.84 Å. Those two atoms are 3.45 Å apart. Its largest moments, in μB, are -0.53 on O, 0.48 on O, 0.39 on O and -0.38 on O. With opposed moments it may be a broken-symmetry stand-in, in which case the true spin state and the gaps to other spins may differ."}}, {"method": "HSE06", "charge": 0, "stable_for_fermi_levels_eV": [0.72, 1.53], "net_spin_μB": 1, "structure": "One Ca lies 0.46 Å from a 6-fold site of Al, with 6 O at 2.03 to 2.47 Å. One La lies 0.58 Å from a 6-fold site of Al, with 10 O at 2.14 to 2.99 Å. Those two atoms are 3.38 Å apart. Its largest moments, in μB, are 0.48 on O and 0.41 on O.", "energy_eV": {"HSE06": -6988.329}, "of_which_Kumagai_Oba_correction_eV": 0, "nearest_atoms": ["Ca 1.17 -0.66 1.03", "La -1.17 0.66 -1.03", "O 3.15 -0.77 1.45", "O 0.19 1.15 1.35", "O 0.02 -2.32 1.50", "O -0.34 2.61 -0.74", "O -3.30 0.64 -0.74", "O -0.03 -1.20 -0.78", "O 1.81 0.69 -0.84", "O 0.28 0.66 -3.00", "O -2.05 -0.58 -2.98", "O 1.95 -2.00 -0.89", "O -1.97 2.07 -2.96"], "next_state_found": {"method": "HSE06", "higher_by_eV": {"HSE06": 0.36}, "net_spin_μB": 1, "structure": "One Ca lies 0.30 Å from a 6-fold site of Al, with 6 O at 2.05 to 2.34 Å. One La lies 0.55 Å from a 6-fold site of Al, with 10 O at 2.11 to 2.97 Å. Those two atoms are 3.35 Å apart. Its largest moments, in μB, are 0.47 on O and 0.38 on O."}}, {"method": "HSE06", "charge": -1, "stable_for_fermi_levels_eV": [1.53, 8.11], "net_spin_μB": 0, "structure": "One Ca lies on a 6-fold site of Al, with 6 O at 2.05 to 2.34 Å. One La lies 0.57 Å from a 6-fold site of Al, with 10 O at 2.12 to 3.04 Å. Those two atoms are 3.35 Å apart.", "energy_eV": {"HSE06": -6986.799}, "of_which_Kumagai_Oba_correction_eV": -0.122, "nearest_atoms": ["Ca 1.19 -0.70 0.94", "La -1.19 0.70 -0.94", "O 3.15 -0.77 1.54", "O 0.04 -2.31 1.59", "O 0.25 1.12 1.45", "O -0.17 -1.14 -0.76", "O -3.32 0.64 -0.64", "O -0.28 2.64 -0.65", "O 1.84 0.72 -0.76", "O 2.07 -1.99 -0.80", "O 0.30 0.66 -2.91", "O -2.05 -0.58 -2.91", "O -1.95 2.09 -2.89"], "next_state_found": {"method": "HSE06", "higher_by_eV": {"HSE06": 0.14}, "net_spin_μB": 0, "structure": "One Ca lies on a 6-fold site of Al, with 6 O at 2.07 to 2.30 Å. One La lies 0.52 Å from a 6-fold site of Al, with 10 O at 2.15 to 3.08 Å. Those two atoms are 3.64 Å apart."}}, {"method": "HSE06", "charge": -3, "stable_for_fermi_levels_eV": null, "net_spin_μB": 0, "structure": "One Ca lies 0.31 Å from a 6-fold site of Al, with 6 O at 2.10 to 2.35 Å. One La lies 0.39 Å from a 6-fold site of Al, with 9 O at 2.17 to 3.05 Å and 1 Al at 2.81 Å. Those two atoms are 3.47 Å apart. Of the host's other atoms, these have drawn apart: Al–O from 1.97 to 2.77 Å.", "energy_eV": {"HSE06": -6969.453}, "of_which_Kumagai_Oba_correction_eV": 0.566}], "search": {"charges_tried": [-3, -2, -1, 0, 1, 2, 3], "r2SCAN_relaxations_in_the_small_cell": 461, "r2SCAN_relaxations_in_the_main_cell": 46, "HSE06_relaxations": 36}, "host_crystal": {"lattice": "relaxed in r²SCAN", "primitive_cell_Å": ["-4.7587 0.0000 0.0000", "2.3794 -4.1212 0.0000", "-2.3794 1.3737 4.3315"], "atoms_Å": ["Al -4.7587 0.0000 1.9243", "Al 0.0000 -2.7474 2.4072", "Al -2.3794 -1.3737 0.2415", "Al -2.3794 -1.3737 4.0901", "O -3.3008 0.0000 3.2487", "O -1.4579 -2.7474 1.0829", "O -3.1083 -2.8586 3.2487", "O -1.6504 0.1112 1.0829", "O -0.7289 -1.2626 3.2487", "O -4.0298 -1.4849 1.0829"], "static_permittivity_in_r2SCAN_xx_yy_zz": [9.3, 9.3, 11.3], "supercells": {"small": {"atoms": 80, "nearest_image_Å": 9.5}, "main": {"atoms": 190, "nearest_image_Å": 12.7, "matrix": [[-2, -3, -1], [0, 2, -1], [3, 0, -1]], "k_point": [0.23, -0.23, -0.25]}, "large": {"atoms": 380, "nearest_image_Å": 16.1}}}, "notes_on_the_results": {"notes_with_values_in_HSE06_unless_they_name_another_method": ["Ca_Al–La_Al(+2) has another spin within 0.1 eV, so its spin is undecided.", "Ca_Al–La_Al(+1) has another spin within 0.1 eV, so its spin is undecided.", "Ca_Al–La_Al(+1) has a state in which atoms of the host have joined or left their sites to take the further holes, which isn't counted. It would lie under the less positive charges for a Fermi level below 1.28 eV. The state that is given lies 0.56 eV above it.", "Ca_Al–La_Al(+3) has a state in which atoms of the host have joined or left their sites to take the further holes, which isn't counted. It would lie under the less positive charges for a Fermi level below 1.01 eV.", "Ca_Al(+2) has another spin within 0.1 eV, so its spin is undecided."]}, "run_times": ["search of many r²SCAN relaxations, four at a time, in the small cell, 9 runs (80 atoms): 514 to 1,721 s each on 16 vCPUs (AMD EPYC).", "r²SCAN relaxation, in the main cell, 48 runs: 32 to 287 s each on 8 vCPUs (AMD EPYC, Intel Xeon).", "HSE06 band edges, in the primitive cell (10 atoms): 9 s on 32 vCPUs (AMD EPYC).", "r²SCAN band edges, in the primitive cell, 2 runs (10 atoms): 8 to 29 s each on 32 vCPUs (AMD EPYC).", "HSE06 relaxation, in the main cell, 37 runs: 5 to 17 s each on one H100.", "r²SCAN relaxation, in the large cell: 32 s on 32 vCPUs (AMD EPYC).", "r²SCAN relaxation, in the large cell, 5 runs: 6 to 13 s each on one H100.", "PBE0 relaxation, in the main cell, 6 runs: 5 to 10 s each on one H100.", "PBE0 band edges, in the primitive cell (10 atoms): 10 s on 32 vCPUs (AMD EPYC)."]}